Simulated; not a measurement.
{"formula": "Ba3Hf2TiO9", "space_group": "P-3m1", "property": "infrared spectrum", "method": {"name": "r²SCAN, from the harmonic vibrations at Γ and the Born charges", "program": "dft", "known_error": "In our tests of r²SCAN on 200 measured infrared and Raman lines of 41 crystals, half of the frequencies were within 1.6% and nine in ten within 7%, soft ones worst, but no intensity was compared with a measurement."}, "notes": ["By symmetry, the optical modes are 4A1g + 5Eg, seen in Raman spectra alone; 7A2u + 9Eu, seen in infrared spectra alone; and 2A1u + A2g, seen in neither.", "Only a few kinds of bond are examined in naming a mode's motion, so it may also stretch others.", "The lines are at their harmonic, transverse frequencies. Stability away from Γ wasn't calculated. Intensities are areas, averaged over directions and for a mole of the formula as it's written. A relative one has the largest as 100, and is null where symmetry forbids the line. Brackets give the direction of the field that is absorbed. Only the main shares of the kinetic energy are given.", "The values leave out spin–orbit coupling.", "The remaining notes are on the crystal's structure and ground state.", "In a wide-gap oxide of Ti, V, Nb, Ta, Mo or W, the gap in r²SCAN is typically 0 to 15% below the measured edge of absorption, by our tests."], "structure": {"cell": {"a": 5.816, "c": 7.128}, "sites": [["Ba", "1a", 0, 0, 0], ["Ba", "2d", "1/3", "2/3", 0.3363], ["Hf", "2d", "1/3", "2/3", 0.8284], ["Ti", "1b", 0, 0, 0.5], ["O", "3e", 0.5, 0, 0], ["O", "6i", 0.162, 0.838, 0.6606]], "relaxed_in": "r²SCAN", "starting_structure": "a calculated one from the Alexandria database"}, "values": {"infrared_active_lines": 16, "strongest_line_cm-1": 157, "its_intensity_km_per_mol": 8039, "total_intensity_km_per_mol": 21608, "highest_polar_longitudinal_frequency_cm-1": 795, "lines": [{"frequency_cm-1": 91, "symmetry": "A2u (∥ c)", "relative_intensity": 3, "raman_active": false, "kinetic_energy": "Ba 91%"}, {"frequency_cm-1": 102, "symmetry": "A1g", "relative_intensity": null, "raman_active": true, "kinetic_energy": "Ba 85%"}, {"frequency_cm-1": 104, "symmetry": "Eg", "relative_intensity": null, "raman_active": true, "kinetic_energy": "Ba 90%"}, {"frequency_cm-1": 105, "symmetry": "Eu (⊥ c)", "relative_intensity": 6, "raman_active": false, "kinetic_energy": "Ba 90%"}, {"frequency_cm-1": 129, "symmetry": "Eu (⊥ c)", "relative_intensity": 12, "raman_active": false, "kinetic_energy": "Ba 60%, Hf 21%, O 17%"}, {"frequency_cm-1": 132, "symmetry": "A2u (∥ c)", "relative_intensity": 3, "raman_active": false, "kinetic_energy": "Ba 60%, Hf 24%"}, {"frequency_cm-1": 157, "symmetry": "Eu (⊥ c)", "relative_intensity": 100, "raman_active": false, "kinetic_energy": "O 64%, Hf 22%"}, {"frequency_cm-1": 161, "symmetry": "Eg", "relative_intensity": null, "raman_active": true, "kinetic_energy": "O 56%, Hf 37%"}, {"frequency_cm-1": 163, "symmetry": "A1u", "relative_intensity": null, "raman_active": false, "kinetic_energy": "O 100%"}, {"frequency_cm-1": 169, "symmetry": "A2u (∥ c)", "relative_intensity": 60, "raman_active": false, "kinetic_energy": "O 71%, Hf 27%"}, {"frequency_cm-1": 170, "symmetry": "A2g", "relative_intensity": null, "raman_active": false, "kinetic_energy": "O 100%"}, {"frequency_cm-1": 173, "symmetry": "Eu (⊥ c)", "relative_intensity": 23, "raman_active": false, "kinetic_energy": "O 88%"}, {"frequency_cm-1": 213, "symmetry": "A1g", "relative_intensity": null, "raman_active": true, "kinetic_energy": "Hf 82%"}, {"frequency_cm-1": 223, "symmetry": "Eg", "relative_intensity": null, "raman_active": true, "kinetic_energy": "Hf 54%, O 44%"}, {"frequency_cm-1": 247, "symmetry": "Eu (⊥ c)", "relative_intensity": 0, "raman_active": false, "kinetic_energy": "O 100%"}, {"frequency_cm-1": 249, "symmetry": "A1u", "relative_intensity": null, "raman_active": false, "kinetic_energy": "O 100%"}, {"frequency_cm-1": 298, "symmetry": "A2u (∥ c)", "relative_intensity": 6, "raman_active": false, "kinetic_energy": "Ti 67%, O 23%"}, {"frequency_cm-1": 306, "symmetry": "Eu (⊥ c)", "relative_intensity": 10, "raman_active": false, "kinetic_energy": "Ti 67%, O 23%"}, {"frequency_cm-1": 373, "symmetry": "Eu (⊥ c)", "relative_intensity": 1, "raman_active": false, "kinetic_energy": "O 92%"}, {"frequency_cm-1": 387, "symmetry": "Eg", "relative_intensity": null, "raman_active": true, "kinetic_energy": "O 100%"}, {"frequency_cm-1": 422, "symmetry": "A1g", "relative_intensity": null, "raman_active": true, "kinetic_energy": "O 98%"}, {"frequency_cm-1": 433, "symmetry": "A2u (∥ c)", "relative_intensity": 3, "raman_active": false, "kinetic_energy": "O 80%, Ti 17%"}, {"frequency_cm-1": 465, "symmetry": "Eg", "relative_intensity": null, "raman_active": true, "kinetic_energy": "O 100%", "motion": "stretches Hf–O and Ti–O"}, {"frequency_cm-1": 488, "symmetry": "Eu (⊥ c)", "relative_intensity": 19, "raman_active": false, "kinetic_energy": "O 97%", "motion": "stretches Hf–O"}, {"frequency_cm-1": 493, "symmetry": "A2u (∥ c)", "relative_intensity": 14, "raman_active": false, "kinetic_energy": "O 98%", "motion": "stretches Hf–O"}, {"frequency_cm-1": 558, "symmetry": "Eu (⊥ c)", "relative_intensity": 8, "raman_active": false, "kinetic_energy": "O 100%", "motion": "stretches Hf–O"}, {"frequency_cm-1": 754, "symmetry": "A1g", "relative_intensity": null, "raman_active": true, "kinetic_energy": "O 99%", "motion": "stretches Hf–O and Ti–O"}, {"frequency_cm-1": 794, "symmetry": "A2u (∥ c)", "relative_intensity": 0, "raman_active": false, "kinetic_energy": "O 98%", "motion": "stretches Hf–O"}]}, "ground_state": {"method": "r²SCAN", "program": "dft", "energy_above_hull_meV_per_atom": 5, "magnetic_order": "none"}, "notes_on_the_results": {"notes": ["The Born charges, as means over directions and each element's atoms, are 2.74 for Ba, 6.16 for Hf, 6.24 for Ti and −2.97 for O. A line's dipole needn't follow from the mean Born charges, since their principal values run from −4.95 to −2.00 for O."]}, "run_times": {"this_property": ["r²SCAN DFPT Γ-point phonons, permittivity and Born charges with their ground state (15 atoms, 4×4×4 k-mesh, further k-points of its own for the field's response): 45 s on 16 vCPUs (AMD EPYC)."]}}